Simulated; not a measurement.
{"formula": "V2Ni9Si", "space_group": "P4/mmm", "property": "magnetic moments under pressure", "method": {"name": "r²SCAN, from cells of slightly less and more volume with the shape and atoms relaxed, at 0 K", "program": "dft", "known_error": "In our tests of r²SCAN on three strongly magnetic metals, the net moment's fall with pressure was within 12% of the measured one in two of them, but three times too small in YFe₂, and in 29 crystals whose d ln m/d ln V was 1 or more, another meta-GGA found no magnetic order in half, and typically differed by a factor of two in the rest."}, "notes": ["The remaining notes are on the crystal's structure and ground state.", "r²SCAN can give a metal moments that are too large, or that the real one lacks, and can choose the wrong order."], "structure": {"cell": {"a": 3.504, "c": 10.51}, "sites": [["V", "2g", 0, 0, 0.33], ["Ni", "1c", 0.5, 0.5, 0], ["Ni", "2e", 0, 0.5, 0.5], ["Ni", "2h", 0.5, 0.5, 0.3319], ["Ni", "4i", 0, 0.5, 0.1642], ["Si", "1a", 0, 0, 0]], "relaxed_in": "r²SCAN", "starting_structure": "a calculated one from the Alexandria database"}, "values": {"log_moment_slope_with_log_volume": 2.8, "hydrostatic_bulk_modulus_GPa": 232}, "ground_state": {"method": "r²SCAN", "program": "dft", "energy_above_hull_meV_per_atom": 35, "magnetic_order": "antiferromagnetic"}, "notes_on_the_results": {"notes": ["With 2% less and more volume (steps of 0.02 in ln V), and the shape and atoms relaxed, in the same magnetic order, the pressure changes by +4.87 and −4.42 GPa, which is a bulk modulus of 232 GPa. Each 1% of volume changes a by 0.33% and c by 0.34%.", "The integral of the spin density's size, which is 0.19 μB per atom, changes by −5.41% when squeezed and by +5.79% when stretched, so d ln m/d ln V is 2.80."]}, "run_times": {"this_property": ["r²SCAN relaxation in a fixed cell, 7 runs (24 atoms, 392 k-points, spin-polarised): from 62 s (1 step) to 3.4 min (4 steps) on 16 vCPUs (Intel Xeon), summing to 14 min."]}}